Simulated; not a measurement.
{"title": "Selective deposition: a molecule's loss from a full layer of HexSH [hexanethiol] on bare TiN(100), by H₂ [hydrogen]", "notation": "A star marks what is bound to the surface. Where an atom or a bond is called the face's, it may be the layer's.", "scope": "Only a few sorts of loss were searched, and “the by-product” is whatever leaves the layer. The co-reactant has to react within the layer. Any that splits elsewhere on the metal and diffuses in is left out. No other isomer of what leaves was searched.", "series": [{"series": "Selective deposition: a molecule's loss from a layer of HexSH [hexanethiol] on each surface, by H₂ [hydrogen]", "what_changes": "the surface"}, {"series": "Selective deposition: a molecule's loss from a layer of each inhibitor on bare TiN(100), by H₂ [hydrogen]", "what_changes": "the inhibitor"}, {"series": "Selective deposition: a molecule's loss from a layer of HexSH [hexanethiol] on bare TiN(100), by each co-reactant", "what_changes": "the co-reactant"}], "method": {"slab": "The slab was cut from the bulk crystal, with 4 atomic layers. The lowest 2 are held at the bulk's places. Its pattern was then repeated in a wider cell. It carries a layer of C₆H₁₃S from HexSH, held by S–Ti bonds (HexSH → C₆H₁₃S* + ½ H₂), with 10 in the cell, or 5.6 per nm². Learned potentials proposed that packing, and it's full by our own criterion. For each sort of loss up to three molecules were tried, from the half that the potential finds better held (or the nearest pairs, for a disulfide), and the easiest is given. A weaker one may go sooner, and the last ones later. For this record DFT relaxed all but the 80 held atoms of the slab's 360 (Ti₈₀C₆₀H₁₃₀N₈₀S₁₀), in a periodic cell of 13.36 by 13.36 Å at 90° (1.78 nm²) that is 32.5 Å high.", "dft": "Plane-wave PAW DFT, with a cutoff of 510 eV (around which the plane waves fade out), a 2×2 mesh of k-points shifted from Γ by 0.5 and 0.5 of a step, Gaussian smearing of 0.2 eV and a dipole correction. Each gas is one molecule in a box, at the same cutoff. Structures were converged on r²SCAN+rVV10's own forces, to 0.03 eV/Å unless a doubt says otherwise, by our optimiser, in which a learned potential only chooses the next point. Each energy is then a single point with a search for lower electronic states, magnetic ones included. The values in optB88-vdW, rev-vdW-DF2 and RPBE are such single points on r²SCAN+rVV10's structures, and not those methods' own minima or saddles. RPBE has no dispersion term, so can put a state that dispersion binds, as it does a large adsorbed molecule, far too high.", "search_for_poses": "The bound state is the lowest unreacted one that the searches for reactions met, so only places near the reacting sites were tried.", "search_for_reactions": "The sorts of reaction were chosen by rule, from the molecule's groups and the face's sites. Each was searched with the potential PET-MAD (PET-MAD-S 1.6, learned from r²SCAN without spin), with D3(BJ) added, from many docked starts at a few sites of each kind, by climbing from half-made bonds and by driving them. DFT followed the likeliest paths of the likeliest sorts, going by their tops and by how firmly their products are held. A product is its own path's, and a lower one may lie at another site. A saddle has a negative curvature in DFT, and was followed down on both sides. No barrier was searched for between the gas, the bound state and a path's own start. A lower path, or another reaction altogether, may exist.", "warnings": "The optimiser's points go through the program's interface for dynamics, which can warn of a trajectory's energy whenever the search jumps to an unrelated structure. A real change of electronic state at a given structure shows against its single point, and is then listed as a doubt.", "states": "All of these are r²SCAN+rVV10's, unless a key names another method. An atom's number is its place in the cell, and a bonded neighbour is any atom within about 1.3 times the sum of the covalent radii, which at a saddle can be a mere contact. Energies count from the surface before the step, with any arriving gas far away. An imaginary wavenumber is from DFT's curvature along a direction that the optimiser's model gave, so its size is a lower limit. Where a molecule has no bound empty level, its LUMO is a state of its box. The dipole is the whole cell's, and is positive where its positive end is on top. Lists of vibrations hold the other atoms still, and so can give a smaller imaginary one. Positions are those of the molecule and the atoms that hold it, with the vacuum along +z."}, "known_errors": ["This method's transition states missed our check against measurements: r²SCAN+rVV10 put 18 of 19, mostly of small molecules on silicon and metals, lower against the gas than experiments do, and was off by 0.38 eV on average (76% of their mean size, or 3.7 decades in a rate at 250 °C), and rev-vdW-DF2 by 0.30 eV (59%). A second check judged r²SCAN+rVV10's mean errors by pass marks that we fixed beforehand. Its measurements are mostly of small molecules, and its desorptions mostly of weakly bound ones, near 200 K. The 55 free-energy barriers to desorption from metals were 22% off, mostly too high, which passes, but is no better than guessing one value for all (rev-vdW-DF2 was 30% off, mostly too low, and misses). Without Au and Ag r²SCAN+rVV10's error is 32%, which would miss. The 31 on bare oxides and graphite were 18% off, which passes (rev-vdW-DF2 was 29% off, and misses). The 20 prefactors of desorption were 1.5 decades off, mostly too high, which only just passes, but is no better than guessing one value for all. The 16 free-energy barriers to a first reaction on metals were 26% off, mostly too low, which misses (rev-vdW-DF2 was 26% off, mostly too low, and misses). The 14 free-energy barriers to a layer's decomposition on metals were 51% off, mostly too high, which misses, and is no better than guessing one value for all (rev-vdW-DF2 was 50% off, and misses). The worst was four times too high, in a perfect layer that left its fragments no free site, and 3 more layers gave no value. The 10 chances that a precursor reacts at a collision were 4.2 decades off, too high in 8, which misses, and is no better than guessing one value for all (rev-vdW-DF2 was 4.0 decades off, too high in 8, and misses). About half of those references are our estimates from the dose that saturates a face, whereas the calculation is for its best site. The 12 chances that H₂ or CH₄ reacts at a collision with a metal were 1.6 decades off, too high in 12, which passes (rev-vdW-DF2 was 1.0 decades off, too high in 10, and passes). The 43 full layers' densities were 27% off, which misses. On metals the outcome was right for 42 of 43 molecules that react on heating, and 18 of 27 that leave whole, which misses. Another 5 of its slowest cases hadn't ended. No rate was checked for a precursor of Mo, Ru or Hf, on a native oxide, or for any precursor on a layer.", "Outside the rates, energies are electronic ones, extrapolated to no smearing, with no zero-point, thermal or entropy terms and no spin–orbit coupling. They hold for this slab and coverage, and the slab's size wasn't varied for this case.", "The layer is one small, perfect patch, and its neighbours' rearranging adds noise to every energy. A molecule beside a gap, a step or an earlier loss may go much sooner. One that has made further bonds to the face or to its neighbours, which this layer leaves out, may go much later.", "These are calculated steps on ideal slabs, and no forecast of whether or where a film grows, even where the methods agree. A rule that we built on such steps called 22 of 50 published cases of selective deposition rightly (44%), where always saying “no selectivity” gets 25."], "reactions": [{"sort": "the group's replacement by the co-reactant", "equation": "C₆H₁₃S* + H₂ → HexSH + H* (path 1 of 2)", "reacting_bonds": {"where_the_path's_search_began": "at a Ti atom bonded to five N and one S, for the second molecule that was tried", "bonds_to_form": ["H362–S307"], "bonds_to_break": ["H361–H362"], "pairs_that_the_search_drew_together": ["H361–Ti133"], "bonds_free_to_break_or_stay": ["S307–Ti121", "S307–Ti133"]}, "outcome": "One saddle was found on the path.", "doubts": ["Some of these results are doubtful; see the notes after them."], "values": [{"quantity": "energy of the highest saddle, from the reactants apart", "eV": {"r²SCAN+rVV10": 1.32, "optB88-vdW": 1.36, "rev-vdW-DF2": 1.34, "RPBE": 1.35}, "agreement": "The slab's 3 methods with dispersion agree on the sign, and span 0.04 eV, or 3% of r²SCAN+rVV10's value. RPBE, without dispersion, has the same sign as r²SCAN+rVV10."}, {"quantity": "largest rise to a saddle on the path itself", "definition": "The energy of the saddle less that of the path's start. That minimum lies above the reactants apart, so the rise from the gas is larger.", "eV": {"r²SCAN+rVV10": 0.81, "optB88-vdW": 0.85, "rev-vdW-DF2": 0.81, "RPBE": 0.63}, "agreement": "The slab's 3 methods with dispersion span 0.04 eV, or 5% of r²SCAN+rVV10's value."}, {"quantity": "reaction energy with all the products on the surface, from the reactants apart", "eV": {"r²SCAN+rVV10": 0.99, "optB88-vdW": 0.99, "rev-vdW-DF2": 1.02, "RPBE": 1.1}, "agreement": "The slab's 3 methods with dispersion agree on the sign, and span 0.03 eV, or 3% of r²SCAN+rVV10's value. RPBE, without dispersion, has the same sign as r²SCAN+rVV10."}, {"quantity": "reaction energy with the by-product in the gas, from the reactants apart", "eV": {"r²SCAN+rVV10": 2.23, "optB88-vdW": 2.37, "rev-vdW-DF2": 2.02, "RPBE": -0.83}, "agreement": "The slab's 3 methods with dispersion agree on the sign, and span 0.35 eV, or 16% of r²SCAN+rVV10's value. RPBE, without dispersion, has the opposite sign to r²SCAN+rVV10."}, {"quantity": "desorption energy of the by-product, which includes the surface's relaxation afterwards, with no barrier searched for", "eV": {"r²SCAN+rVV10": 1.24, "optB88-vdW": 1.38, "rev-vdW-DF2": 0.99, "RPBE": -1.93}, "agreement": "The slab's 3 methods with dispersion agree on the sign, and span 0.39 eV, or 31% of r²SCAN+rVV10's value. RPBE, without dispersion, has the opposite sign to r²SCAN+rVV10."}], "states": [{"state": "the path's start", "is": "a minimum", "energy_eV": 0.51, "lengths_Å": {"H362–S307": 3.26, "H361–H362": 0.75, "H361–Ti133": 4.43, "S307–Ti121": 2.53, "S307–Ti133": 2.88}, "bonded_neighbours_Å": {"Ti121": "N157 2.07, N156 2.08, N101 2.13, N151 2.15, N150 2.15, S307 2.53", "Ti133": "N113 2.07, N146 2.09, N145 2.10, N151 2.12, N150 2.12, S307 2.88", "S307": "C306 1.82, Ti121 2.53, Ti133 2.88", "H361": "H362 0.75", "H362": "H361 0.75"}, "bader_charges_e": {"Ti121": 1.92, "Ti133": 1.9, "S307": -0.54, "H361": 0.01, "H362": -0.04, "sum over the atoms from the gas": -0.04}, "work_function_eV": 3.72, "dipole_e_Å": -1.12}, {"state": "the saddle", "is": "a saddle", "energy_eV": 1.32, "lengths_Å": {"H362–S307": 1.51, "H361–H362": 1.14, "H361–Ti133": 3.48, "S307–Ti121": 2.7, "S307–Ti133": 3.08}, "angles_deg": {"H361–H362–S307": 174, "Ti121–S307–H362": 91, "Ti133–S307–H362": 73}, "imaginary_wavenumber_per_cm": 398, "bonded_neighbours_Å": {"Ti121": "N157 2.07, N101 2.08, N156 2.08, N150 2.11, N151 2.13, S307 2.70", "Ti133": "N113 2.00, N146 2.05, N145 2.08, N150 2.11, N151 2.11", "S307": "H362 1.51, C306 1.82, Ti121 2.70", "H361": "Ti127 1.85", "H362": "S307 1.51"}, "bader_charges_e": {"Ti121": 1.91, "Ti133": 1.88, "S307": -0.39, "H361": -0.37, "H362": 0.19}, "work_function_eV": 3.62, "dipole_e_Å": -1.04, "other_bonds_since_the_reactants": "Ti127–H361 formed"}, {"state": "the path's end", "is": "a minimum", "energy_eV": 0.99, "lengths_Å": {"H362–S307": 1.35, "H361–H362": 3.61, "H361–Ti133": 3.79, "S307–Ti121": 2.75, "S307–Ti133": 3.54}, "bonded_neighbours_Å": {"Ti121": "N101 2.06, N157 2.07, N156 2.09, N150 2.09, N151 2.12, S307 2.75", "Ti133": "N113 1.97, N145 2.06, N146 2.06, N150 2.09, N151 2.14", "S307": "H362 1.35, C306 1.82, Ti121 2.75", "H361": "Ti132 1.91, Ti127 1.92", "H362": "S307 1.35"}, "bader_charges_e": {"Ti121": 1.9, "Ti133": 1.87, "S307": -0.04, "H361": -0.43, "H362": -0.05}, "work_function_eV": 3.56, "dipole_e_Å": -0.98, "other_bonds_since_the_reactants": "Ti127–H361 and Ti132–H361 formed"}, {"state": "the surface after the step", "is": "a minimum", "lengths_Å": {"H361–Ti133": 3.78}, "bonded_neighbours_Å": {"Ti121": "N101 1.97, N157 2.05, N156 2.07, N150 2.09, N151 2.12", "Ti133": "N113 1.98, N146 2.05, N145 2.07, N150 2.09, N151 2.12", "H361": "Ti127 1.92, Ti132 1.92"}, "bader_charges_e": {"Ti121": 1.89, "Ti133": 1.89, "H361": -0.42}, "work_function_eV": 3.72, "dipole_e_Å": -1.14, "other_bonds_since_the_reactants": "Ti127–H361 and Ti132–H361 formed"}, {"state": "the leaving gas", "is": "a molecule of C₆H₁₄S", "lengths_Å": {"H362–S307": 1.34}, "bonded_neighbours_Å": {"S307": "H362 1.34, C306 1.82", "H362": "S307 1.34"}, "bader_charges_e": {"S307": 0.0, "H362": -0.06}, "homo_lumo_gap_eV": {"r²SCAN+rVV10": 5.43}}], "vibrations_at_its_top": {"method": "r²SCAN+rVV10, harmonic, with imaginary wavenumbers written as negative", "moving_atoms": "C6H15S", "zero_point_energy_less_the_reactants_eV": 0.04, "wavenumbers_per_cm": [3153, 3095, 3085, 3076, 3052, 3032, 3022, 3007, 3006, 2992, 2989, 2978, 2974, 1496, 1490, 1488, 1477, 1465, 1462, 1458, 1430, 1396, 1385, 1372, 1336, 1328, 1324, 1308, 1273, 1261, 1240, 1220, 1207, 1134, 1089, 1079, 1063, 1040, 1020, 1016, 981, 932, 900, 873, 788, 755, 742, 718, 604, 460, 425, 307, 272, 266, 189, 176, 162, 150, 139, 112, 105, 94, 76, 69, 15, -350]}, "positions_Å": {"the saddle": "N101 0.00 0.00 10.25; N113 -1.33 2.67 10.23; Ti121 0.00 0.00 12.33; Ti127 -3.95 1.34 12.67; Ti133 -1.32 2.69 12.23; N145 -3.29 3.36 12.26; N146 -0.74 4.66 12.27; N150 -2.00 0.69 12.22; N151 0.68 2.02 12.35; N156 -0.61 -1.98 12.26; N157 1.95 -0.71 12.30; C301 -3.58 2.24 21.91; C302 -3.21 1.23 20.84; C303 -2.44 1.83 19.67; C304 -2.06 0.81 18.62; C305 -1.43 1.42 17.38; C306 -1.00 0.34 16.40; S307 -0.70 1.01 14.73; H308 -4.18 3.05 21.49; H309 -2.69 2.69 22.35; H310 -4.15 1.78 22.72; H311 -4.12 0.75 20.45; H312 -2.62 0.42 21.28; H313 -3.05 2.62 19.21; H314 -1.53 2.32 20.05; H315 -2.96 0.26 18.31; H316 -1.38 0.06 19.05; H317 -0.57 2.04 17.65; H318 -2.15 2.09 16.89; H319 -0.09 -0.16 16.73; H320 -1.77 -0.41 16.28; H361 -3.25 0.55 14.19; H362 -2.17 0.82 14.42", "the surface after the step": "N101 0.00 0.01 10.23; N113 -1.33 2.67 10.24; Ti121 0.02 0.00 12.21; Ti127 -3.96 1.28 12.64; Ti132 -2.69 -1.25 12.62; Ti133 -1.33 2.69 12.21; N145 -3.29 3.35 12.26; N146 -0.74 4.66 12.25; N150 -1.95 0.70 12.30; N151 0.67 2.00 12.42; N156 -0.63 -1.97 12.24; N157 1.94 -0.72 12.25; H361 -3.35 0.00 13.92"}, "notes_on_the_results": {"doubts": ["The path's start lies 0.51 eV above the reactants apart. No path up to it was converged, so a higher saddle may lie there."]}}, {"sort": "the group's replacement by the co-reactant", "equation": "C₆H₁₃S* + H₂ → HexSH + H* (path 2 of 2)", "reacting_bonds": {"where_the_path's_search_began": "at a Ti atom bonded to five N and one S, for the third molecule that was tried", "bonds_to_form": ["H362–S327"], "bonds_to_break": ["H361–H362"], "pairs_that_the_search_drew_together": ["H361–Ti128"], "bonds_free_to_break_or_stay": ["S327–Ti128", "S327–Ti134"]}, "outcome": "One saddle was found on the path.", "values": [{"quantity": "energy of the highest saddle, from the reactants apart", "eV": {"r²SCAN+rVV10": 1.14, "optB88-vdW": 1.14, "rev-vdW-DF2": 1.16, "RPBE": 1.27}, "agreement": "The slab's 3 methods with dispersion agree on the sign, and span 0.02 eV, or 2% of r²SCAN+rVV10's value. RPBE, without dispersion, has the same sign as r²SCAN+rVV10."}, {"quantity": "largest rise to a saddle on the path itself", "definition": "The energy of the saddle less that of the path's start. That minimum lies above the reactants apart, so the rise from the gas is larger.", "eV": {"r²SCAN+rVV10": 0.74, "optB88-vdW": 0.7, "rev-vdW-DF2": 0.69, "RPBE": 0.57}, "agreement": "The slab's 3 methods with dispersion span 0.05 eV, or 7% of r²SCAN+rVV10's value."}, {"quantity": "reaction energy with all the products on the surface, from the reactants apart", "eV": {"r²SCAN+rVV10": 1.12, "optB88-vdW": 1.12, "rev-vdW-DF2": 1.15, "RPBE": 1.23}, "agreement": "The slab's 3 methods with dispersion agree on the sign, and span 0.03 eV, or 3% of r²SCAN+rVV10's value. RPBE, without dispersion, has the same sign as r²SCAN+rVV10."}, {"quantity": "reaction energy with the by-product in the gas, from the reactants apart", "eV": {"r²SCAN+rVV10": 2.38, "optB88-vdW": 2.55, "rev-vdW-DF2": 2.2, "RPBE": -0.67}, "agreement": "The slab's 3 methods with dispersion agree on the sign, and span 0.35 eV, or 15% of r²SCAN+rVV10's value. RPBE, without dispersion, has the opposite sign to r²SCAN+rVV10."}, {"quantity": "desorption energy of the by-product, which includes the surface's relaxation afterwards, with no barrier searched for", "eV": {"r²SCAN+rVV10": 1.27, "optB88-vdW": 1.43, "rev-vdW-DF2": 1.05, "RPBE": -1.9}, "agreement": "The slab's 3 methods with dispersion agree on the sign, and span 0.38 eV, or 30% of r²SCAN+rVV10's value. RPBE, without dispersion, has the opposite sign to r²SCAN+rVV10."}], "states": [{"state": "the saddle", "is": "a saddle", "energy_eV": 1.14, "lengths_Å": {"H362–S327": 1.35, "H361–H362": 2.28, "H361–Ti128": 1.86, "S327–Ti128": 3.44, "S327–Ti134": 2.72}, "angles_deg": {"H361–H362–S327": 154, "Ti128–S327–H362": 40, "Ti134–S327–H362": 96}, "imaginary_wavenumber_per_cm": 317, "bonded_neighbours_Å": {"Ti128": "H361 1.86, N158 2.09, N159 2.09, N108 2.09, N146 2.15, N147 2.16", "Ti134": "N114 2.08, N146 2.11, N152 2.11, N147 2.11, N151 2.11, S327 2.72", "S327": "H362 1.35, C326 1.81, Ti134 2.72", "H361": "Ti128 1.86, Ti123 2.15", "H362": "S327 1.35"}, "bader_charges_e": {"Ti128": 1.88, "Ti134": 1.89, "S327": -0.07, "H361": -0.45, "H362": -0.01}, "work_function_eV": 3.63, "dipole_e_Å": -1.05, "other_bonds_since_the_reactants": "Ti123–H361 formed"}, {"state": "the path's end", "is": "a minimum", "energy_eV": 1.12, "lengths_Å": {"H362–S327": 1.35, "H361–H362": 2.64, "H361–Ti128": 2.03, "S327–Ti128": 3.52, "S327–Ti134": 2.71}, "bonded_neighbours_Å": {"Ti128": "H361 2.03, N108 2.06, N158 2.08, N159 2.08, N146 2.16, N147 2.16", "Ti134": "N114 2.08, N146 2.11, N147 2.11, N152 2.11, N151 2.12, S327 2.71", "S327": "H362 1.35, C326 1.82, Ti134 2.71", "H361": "Ti123 1.89, Ti128 2.03", "H362": "S327 1.35"}, "bader_charges_e": {"Ti128": 1.88, "Ti134": 1.89, "S327": -0.06, "H361": -0.44, "H362": -0.03}, "work_function_eV": 3.62, "dipole_e_Å": -1.05, "other_bonds_since_the_reactants": "Ti123–H361 formed"}, {"state": "the surface after the step", "is": "a minimum", "lengths_Å": {"H361–Ti128": 2.9}, "bonded_neighbours_Å": {"Ti128": "N108 1.99, N159 2.07, N158 2.07, N146 2.13, N147 2.13", "Ti134": "N114 1.98, N152 2.07, N151 2.08, N147 2.11, N146 2.12", "H361": "Ti123 1.68"}, "bader_charges_e": {"Ti128": 1.89, "Ti134": 1.88, "H361": -0.38}, "work_function_eV": 3.78, "dipole_e_Å": -1.21, "other_bonds_since_the_reactants": "Ti123–H361 formed"}]}], "rates": {"about": "Rates are by transition-state theory, from each named method's energies on r²SCAN+rVV10's structures, with a value for each temperature. The spread is the range of the methods' logarithms. rev-vdW-DF2 and optB88-vdW are close kin, so their agreement shows little. Gases are ideal, with their translation, rigid rotation, symmetry number and spin. Calculated vibrations are r²SCAN+rVV10's harmonic ones, of the whole molecule and of the surface's light atoms that it engages. A small imaginary one counts as real, and any under 50 cm⁻¹ is raised to that. Estimated vibrations come from a rule of ours, which turns a gas's rigid motions into soft vibrations and is fitted to calculated ones, so their prefactors are only typical ones. On 919 calculated states, most of them outside that fit, it misses the free energy's thermal part by 12% on average (about 13-fold in a rate at 280 °C), and by far more with bulky ligands, so it's shifted to match a like calculated state where there is one. Every site is taken to cover 0.2 nm², to match the calculated one, to ignore its neighbours and to trap each molecule that strikes it while it's empty. Desorption follows from that by detailed balance. “At once” marks a constant over kT/h, about 10¹³ s⁻¹, where this theory fails and no spread is given. A reaction's rate is how fast an unreacted site is converted for good, if that were its only reaction. A layer's group that leaves as a molecule counts as lost only once it's in the gas. The rate includes the wait for a molecule, so it can't exceed the collisions, and methods that all reach that limit may still differ on the barrier. Tunnelling, other conformers and a weakly bound molecule's free gliding are left out, so the spread isn't the whole error. These are single steps on an ideal face, and not rates of growth.", "celsius": [150, 250, 350, 450], "gas_pressure_Pa": 10, "log10_collisions_with_a_site_per_second": [5.3, 5.2, 5.2, 5.1], "reactions": [{"equation": "C₆H₁₃S* + H₂ → HexSH + H* (path 1 of 2)", "vibrations": "calculated", "log10_reverse_rate_constant_per_second": {"r²SCAN+rVV10": [10.3, 10.9, 11.3, 11.6], "rev-vdW-DF2": [10.5, 11.0, 11.4, 11.7], "optB88-vdW": [9.8, 10.5, 10.9, 11.3], "spread": [0.7, 0.5, 0.5, 0.4]}, "desorption_of_its_by_product": {"log10_prefactor_per_second_at_250_C": 19.5, "arrhenius_activation_energy_eV_at_250_C": {"r²SCAN+rVV10": 1.12, "rev-vdW-DF2": 0.88, "optB88-vdW": 1.26}, "log10_rate_constant_per_second": {"r²SCAN+rVV10": [6.1, 8.7, 10.4, 11.6], "rev-vdW-DF2": [9.0, 11.0, 12.4, "at once"], "optB88-vdW": [4.4, 7.3, 9.3, 10.6], "spread": [4.6, 3.7, 3.1, null]}}, "log10_chance_that_a_colliding_molecule_reacts_before_it_leaves": {"r²SCAN+rVV10": [-21.6, -16.6, -13.3, -11.1], "rev-vdW-DF2": [-19.1, -14.9, -12.5, -11.0], "optB88-vdW": [-23.2, -17.9, -14.3, -11.8], "spread": [4.1, 3.0, 1.8, 0.8]}, "log10_rate_per_site_per_second_if_it_were_the_only_reaction": {"r²SCAN+rVV10": [-16.4, -11.4, -8.1, -6.0], "rev-vdW-DF2": [-13.9, -9.6, -7.3, -5.8], "optB88-vdW": [-18.0, -12.7, -9.1, -6.7], "spread": [4.1, 3.1, 1.8, 0.9]}}, {"equation": "C₆H₁₃S* + H₂ → HexSH + H* (path 2 of 2)", "vibrations": "calculated and estimated", "log10_rate_per_site_per_second_if_it_were_the_only_reaction": {"r²SCAN+rVV10": [-18.2, -12.9, -9.3, -6.8], "rev-vdW-DF2": [-16.1, -11.2, -7.9, -5.7], "optB88-vdW": [-20.2, -14.5, -10.6, -7.9], "spread": [4.1, 3.3, 2.7, 2.2]}}]}, "notes_on_the_results": {"doubts": ["No bound state of the whole molecule was found."]}, "run_times": ["r²SCAN+rVV10 relaxation, with the learned potential PET-MAD choosing the steps, 6 runs (341 to 362 atoms): 178 to 1,081 s each on 32 vCPUs (AMD EPYC, Intel Xeon).", "r²SCAN+rVV10 single point, with a search for lower electronic states, 12 runs (341 to 362 atoms): 677 to 2,296 s each on 32 vCPUs (AMD EPYC, Intel Xeon).", "r²SCAN+rVV10 relaxation of a molecule in the DFT code, with the learned potential PET-MAD choosing the steps, 3 runs (2 to 21 atoms): 15 to 102 s each on 8 vCPUs (AMD EPYC, Intel Xeon).", "r²SCAN+rVV10 single point of a molecule in the DFT code, with a search for lower electronic states, 3 runs (2 to 21 atoms): 15 to 126 s each on 8 vCPUs (AMD EPYC, Intel Xeon).", "search for the step's paths with the learned potential PET-MAD and D3(BJ) (362 atoms): 18,398 s on 32 vCPUs (AMD EPYC).", "r²SCAN+rVV10 search for saddles and their ends in the DFT code, with the learned potential PET-MAD choosing the steps, 2 runs (362 atoms): 1,956 to 3,491 s each on 32 vCPUs (AMD EPYC).", "anneals by molecular dynamics, and relaxations with a learned potential, and not DFT, 2 runs (341 atoms): 59 to 72 s each on one shared H100.", "rev-vdW-DF2 single point of a molecule in the DFT code, with a search for lower electronic states, 3 runs (2 to 21 atoms): 9 to 71 s each on 8 vCPUs (AMD EPYC, Intel Xeon).", "optB88-vdW single point of a molecule in the DFT code, with a search for lower electronic states, 3 runs (2 to 21 atoms): 10 to 109 s each on 8 vCPUs (AMD EPYC, Intel Xeon).", "RPBE single point of a molecule in the DFT code, with a search for lower electronic states, 3 runs (2 to 21 atoms): 5 to 44 s each on 8 vCPUs (AMD EPYC, Intel Xeon).", "rev-vdW-DF2 single point, with a search for lower electronic states (360 atoms): 251 s on 32 vCPUs (AMD EPYC).", "optB88-vdW single point, with a search for lower electronic states (360 atoms): 378 s on 32 vCPUs (Intel Xeon).", "RPBE single point, with a search for lower electronic states (360 atoms): 754 s on 32 vCPUs (Intel Xeon).", "rev-vdW-DF2 single points on 4 structures in the DFT code, with a search for lower electronic states, 2 runs (362 atoms): 1,180 to 3,795 s each on 32 vCPUs (AMD EPYC, Intel Xeon).", "optB88-vdW single points on 4 structures in the DFT code, with a search for lower electronic states, 2 runs (362 atoms): 1,282 to 1,896 s each on 32 vCPUs (AMD EPYC, Intel Xeon).", "RPBE single points on 4 structures in the DFT code, with a search for lower electronic states, 2 runs (362 atoms): 2,566 to 4,313 s each on 32 vCPUs (Intel Xeon).", "r²SCAN+rVV10 force constants by finite differences in the DFT code, 11 runs (341 to 362 atoms): 1,048 to 11,265 s each on 32 vCPUs (AMD EPYC, Intel Xeon).", "r²SCAN+rVV10 force constants by finite differences in the DFT code, 2 runs (2 to 21 atoms): 29 to 2,393 s each on 8 vCPUs (AMD EPYC, Intel Xeon)."]}